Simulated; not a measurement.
{"formula": "LuCo(CO3)2", "space_group": "R-3", "property": "Bader charges", "method": {"name": "r²SCAN+U (U = 2.3 eV on Co), with Bader's analysis of the density", "program": "our DFT code", "known_error": "In our tests on over 100 crystals, our DFT code's and VASP's mean charges of an element differed by 0.01 e in the median, and by about 0.3 e at most, in perchlorates, where our DFT code's match a calculation with all the electrons."}, "notes": ["A Bader charge is not an oxidation state: in a salt it's usually smaller, and in an alloy it also counts how the atoms share the space.", "Our own script averages the atoms' charges, and gives any maximum of the density on a bond between two like atoms of a non-metal or metalloid to those atoms.", "The remaining notes are on the crystal's structure and ground state.", "In our tests on oxides, the gap in r²SCAN with a U missed measured ones by 0.5 eV on average, and was about as often too wide as too narrow.", "r²SCAN+U can choose the wrong magnetic order, or give one to a crystal that really has none."], "values": {"mean_charges_e": {"Lu": 2.31, "Co": 0.87, "C": 2.37, "O": -1.32}, "mean_basin_volumes_Å3": {"Lu": 12.0, "Co": 12.3, "C": 3.0, "O": 12.8}}, "structure": {"cell": {"a": 4.889, "c": 15.533}, "sites": [["Lu", "3a", 0, 0, 0], ["Co", "3b", 0, 0, 0.5], ["C", "6c", 0, 0, 0.2502], ["O", "18f", 0.0032, 0.2646, 0.7495]], "relaxed_in": "r²SCAN+U (U = 2.3 eV on Co)", "starting_structure": "a calculated one from the Alexandria database"}, "ground_state": {"method": "r²SCAN+U", "program": "our DFT code", "energy_above_hull_meV_per_atom": 142, "magnetic_order": "antiferromagnetic"}, "run_times": {"this_property": ["Our DFT code, r²SCAN+U single point with Bader charges (20 atoms, 256 k-points, spin-polarised): 74 s on 16 vCPUs (Intel Xeon)."]}}